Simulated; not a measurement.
{"material": "amorphous SiO₂/largely crystalline HfO₂ with an oxide layer of 75% Te and 25% La", "family": "dipole layers between amorphous silica and largely crystalline hafnia", "design": {"dopant": "Te", "codopant": "La", "share": 25}, "added_cations_1e14_per_cm2": {"La": 1.81, "Te": 5.44}, "method": "Learned potentials made this structure. NEP89 quenched the two films, and PET-MAD relaxed them, and then, with every mass set to 25 u, melted the middle of the stack at 5000 K, held it at 3200 K for 4.5 ps, cooled it to 1400 K in 9 ps and then to 100 K, and relaxed it. r²SCAN at 500 eV (PAW, Γ point, dipole correction) then relaxed it for up to 12 steps, towards 0.12 eV/Å. Atoms tagged 0 stayed where the potentials put them, and those tagged 2 moved as one body. The undoped stacks' and crystalline oxides' values were calculated beforehand in the DFT code, with the same PAW files. A threshold shift is the vacuum step of a blank, which is the same stack with a layer of HfO₂, less this stack's.", "check_against_measurements": "This method missed its check: for six elements, differences between mean shifts were 0.32 V off, where 0.25 was allowed and predicting no change gives 0.44. That supports a large change's direction, and not its size. The other quantities are unchecked. No measured shift was compared for Te.", "limits": "There is no silicon channel, gate metal or fixed charge, and the layer was put at the interface by hand. The potentials have no explicit long-range electrostatics. PET-MAD's energies favour large dipoles more than r²SCAN's do, so it probably exaggerates differences between layers. The slab's free faces can set its gap. The melt's height is fixed by an assumed volume for each oxide, which the added thickness mostly repeats.", "note": "This is one small glass. Its step scatters from glass to glass by 0.6 to 1.2 V, depending on the layer, so only the mean of many is a prediction. A state's shares are as the DFT code divides it among the atoms, and another division would give other shares.", "zero_of_the_shifts": "The blank only adds HfO₂ to HfO₂, which should shift nothing, yet its vacuum step lies 0.26 ± 0.05 V from that of the stack with no layer, for an unknown cause. So the zero of these shifts is unsure by about that much, and those from the blank were mostly more negative than the measured ones.", "threshold_shift_of_all_cells_V": {"mean": -0.716, "standard_error": 0.081, "cells": 128, "mean_from_the_stack_with_no_layer": -0.451}, "r2SCAN": {"vacuum_step_hafnia_less_silica_eV": -1.276, "slab_gap_eV": 3.582, "highest_filled_state_shares": {"Si": 0.03, "O": 0.72, "Hf": 0.0, "Te": 0.24, "La": 0.01}, "lowest_empty_state_shares": {"Si": 0.0, "O": 0.39, "Hf": 0.51, "Te": 0.09, "La": 0.0}, "threshold_shift_V": -0.59, "largest_force_left_eV_per_angstrom": 0.092, "dopants": {"La": {"effective_coordination_number": 6.69, "oxygen_bond_angstrom": 2.492, "share_of_its_oxygens_on_Si": 0.31, "share_of_its_oxygens_on_Hf": 0.46}, "Te": {"effective_coordination_number": 3.47, "oxygen_bond_angstrom": 1.941, "share_of_its_oxygens_on_Si": 0.48, "share_of_its_oxygens_on_Hf": 0.38}}, "Si_O_Si_bridges": 41, "oxygens_on_one_Si": 14, "O_O_bonds": 0}, "structure_from_the_learned_potentials": {"cell_angstrom": [10.5, 10.5, 30.0], "elements": "Si O O O O Si O Si O O O O O O O O Si O O O O Si Si O Si Si Si Si O O O O O O O O O Si O O O Si Si O O O Si O Si Si Si Si O O Si O O O O O O O Si Si O O Si Si O Si O O O O O O O Hf O O O O O O Hf Hf Hf Hf Hf Hf Hf O O Hf Hf Hf Hf Hf Hf Hf Hf Hf Hf O O O O O Hf O O O Hf O O Hf O O O O O O O O O O O O O Hf O O Hf O O O O O Hf O O O O O O O Te Te O O Te O Te La O O O Te O O O O La O Te O O", "tags": "00000110011001011111111110001000100000011011111001110100100101001111111022111212111212111222212111111221221221112122111222122212221122221112211211111111111111111111111", "positions_angstrom": [[9.438, 1.567, 7.394], [3.667, 6.087, 7.553], [10.252, 8.343, 5.774], [7.912, 2.169, 7.547], [0.241, 3.894, 8.675], [1.258, 9.001, 11.049], [9.399, 8.678, 15.421], [0.986, 3.529, 7.302], [6.335, 0.138, 7.308], [5.504, 6.855, 9.612], [4.744, 0.764, 14.954], [3.45, 8.221, 9.077], [4.907, 9.695, 5.417], [0.202, 1.489, 11.308], [9.073, 8.654, 8.273], [0.823, 1.637, 13.896], [1.938, 6.19, 11.678], [8.61, 2.789, 10.533], [2.858, 1.507, 12.139], [5.998, 9.523, 10.101], [5.581, 1.052, 11.69], [6.241, 7.99, 10.576], [8.657, 3.841, 11.769], [7.199, 4.399, 12.032], [10.446, 5.134, 9.71], [6.342, 1.71, 7.664], [2.511, 9.424, 8.487], [1.383, 8.343, 5.977], [3.625, 3.197, 19.035], [2.467, 2.821, 7.424], [5.47, 8.047, 7.357], [5.261, 2.635, 6.847], [7.251, 7.88, 14.054], [9.355, 0.16, 6.613], [1.267, 4.969, 6.628], [10.402, 2.577, 6.538], [9.43, 6.233, 9.013], [3.481, 10.419, 5.828], [10.253, 1.352, 8.788], [1.821, 9.967, 9.842], [3.251, 5.442, 12.248], [2.72, 5.62, 6.307], [4.355, 2.145, 11.899], [9.738, 4.876, 11.152], [5.642, 7.796, 12.063], [4.127, 5.433, 17.128], [1.306, 1.062, 12.438], [7.583, 8.795, 6.028], [6.082, 9.27, 6.493], [5.732, 7.41, 13.655], [6.494, 0.55, 10.406], [9.173, 7.745, 9.59], [2.229, 6.995, 5.543], [1.176, 9.935, 12.379], [9.071, 9.065, 6.684], [2.196, 9.582, 5.258], [6.991, 8.416, 16.552], [1.453, 8.596, 7.583], [3.56, 4.339, 5.64], [7.83, 7.705, 10.486], [3.37, 10.364, 7.469], [10.342, 8.35, 10.563], [4.518, 7.212, 8.366], [3.714, 2.834, 6.327], [4.802, 3.256, 13.087], [4.607, 7.968, 14.677], [7.68, 7.876, 17.923], [7.805, 8.883, 15.206], [8.171, 0.397, 10.477], [9.457, 1.446, 10.265], [4.374, 3.244, 10.699], [3.457, 1.497, 5.397], [0.298, 9.772, 22.715], [3.802, 1.998, 22.924], [5.454, 5.785, 13.727], [8.971, 6.943, 17.65], [2.756, 5.634, 19.688], [7.3, 0.526, 24.304], [2.127, 8.446, 21.011], [7.296, 9.772, 22.717], [5.481, 5.943, 21.117], [5.638, 3.149, 21.091], [5.401, 0.448, 20.436], [5.548, 6.932, 24.735], [7.022, 6.984, 20.652], [3.8, 0.524, 24.303], [7.553, 3.656, 20.094], [3.603, 9.914, 20.3], [2.419, 4.35, 17.854], [2.049, 8.363, 23.2], [9.049, 3.116, 23.22], [9.047, 4.49, 24.689], [2.05, 1.676, 24.739], [9.794, 5.15, 17.236], [5.549, 8.362, 23.2], [7.376, 10.288, 20.531], [0.05, 5.054, 20.68], [4.184, 4.533, 20.635], [5.214, 1.815, 18.837], [1.964, 7.322, 18.998], [0.536, 1.905, 20.261], [7.298, 5.782, 24.314], [3.798, 5.783, 24.314], [3.576, 8.488, 18.798], [9.048, 6.931, 24.735], [5.547, 9.737, 24.667], [9.541, 0.422, 20.474], [2.047, 4.49, 24.688], [5.55, 3.114, 23.22], [7.476, 10.432, 14.917], [9.386, 3.153, 20.989], [1.743, 3.37, 21.094], [0.298, 5.782, 24.313], [3.73, 0.527, 18.592], [3.797, 4.522, 22.735], [0.3, 0.526, 24.303], [7.794, 9.156, 18.922], [0.41, 4.195, 18.849], [5.57, 3.053, 16.969], [0.298, 4.524, 22.733], [5.548, 4.491, 24.688], [7.299, 4.524, 22.734], [1.769, 0.396, 20.647], [0.299, 2.001, 22.924], [9.052, 9.735, 24.668], [2.047, 6.932, 24.733], [5.824, 4.416, 19.099], [3.799, 7.246, 22.918], [0.298, 7.245, 22.916], [9.049, 8.361, 23.2], [2.105, 3.982, 15.965], [8.818, 8.46, 21.15], [2.051, 3.115, 23.22], [9.05, 1.674, 24.742], [7.298, 7.245, 22.917], [7.301, 2.0, 22.925], [6.593, 6.903, 18.658], [1.954, 10.286, 16.36], [0.172, 9.22, 20.641], [5.552, 1.675, 24.742], [2.05, 9.737, 24.668], [1.312, 6.139, 17.494], [0.768, 1.556, 18.299], [3.794, 9.771, 22.715], [1.395, 5.69, 10.224], [8.167, 4.246, 18.139], [0.372, 0.027, 17.234], [6.356, 1.459, 15.534], [9.937, 5.813, 15.233], [0.664, 9.153, 18.612], [10.446, 7.365, 14.214], [1.587, 7.652, 15.028], [0.275, 3.504, 14.353], [3.113, 5.851, 14.743], [8.568, 5.533, 20.562], [6.028, 0.63, 17.256], [2.214, 7.786, 11.501], [6.02, 4.905, 17.276], [9.841, 3.321, 15.967], [9.195, 3.263, 13.204], [6.07, 1.62, 9.26], [7.312, 1.74, 19.548], [4.158, 9.575, 16.565], [5.916, 8.615, 21.048], [5.22, 4.755, 11.84], [0.32, 6.955, 20.139], [1.013, 5.964, 13.002]]}, "structure_after_r2SCAN": {"cell_angstrom": [10.5, 10.5, 30.0], "elements": "Si O O O O Si O Si O O O O O O O O Si O O O O Si Si O Si Si Si Si O O O O O O O O O Si O O O Si Si O O O Si O Si Si Si Si O O Si O O O O O O O Si Si O O Si Si O Si O O O O O O O Hf O O O O O O Hf Hf Hf Hf Hf Hf Hf O O Hf Hf Hf Hf Hf Hf Hf Hf Hf Hf O O O O O Hf O O O Hf O O Hf O O O O O O O O O O O O O Hf O O Hf O O O O O Hf O O O O O O O Te Te O O Te O Te La O O O Te O O O O La O Te O O", "tags": "00000110011001011111111110001000100000011011111001110100100101001111111022111212111212111222212111111221221221112122111222122212221122221112211211111111111111111111111", "positions_angstrom": [[9.438, 1.567, 7.394], [3.667, 6.087, 7.553], [10.252, 8.343, 5.774], [7.912, 2.169, 7.547], [0.241, 3.894, 8.675], [1.28, 8.958, 11.016], [9.414, 8.738, 15.066], [0.986, 3.529, 7.302], [6.335, 0.138, 7.308], [5.538, 6.821, 9.555], [4.802, 0.891, 14.633], [3.45, 8.221, 9.077], [4.907, 9.695, 5.417], [0.216, 1.413, 11.297], [9.073, 8.654, 8.273], [0.829, 1.547, 13.864], [1.998, 6.158, 11.559], [8.642, 2.761, 10.484], [2.869, 1.411, 12.12], [6.017, 9.5, 10.015], [5.605, 0.978, 11.673], [6.247, 7.973, 10.506], [8.663, 3.797, 11.729], [7.198, 4.31, 12.019], [10.436, 5.128, 9.694], [6.342, 1.71, 7.664], [2.511, 9.424, 8.487], [1.383, 8.343, 5.977], [3.833, 3.128, 18.673], [2.467, 2.821, 7.424], [5.47, 8.047, 7.357], [5.261, 2.635, 6.847], [7.29, 7.755, 13.81], [9.355, 0.16, 6.613], [1.267, 4.969, 6.628], [10.402, 2.577, 6.538], [9.43, 6.233, 9.013], [3.481, 10.419, 5.828], [10.253, 1.352, 8.788], [1.817, 9.967, 9.833], [3.292, 5.379, 12.107], [2.72, 5.62, 6.307], [4.361, 2.056, 11.884], [9.74, 4.857, 11.135], [5.565, 7.777, 11.946], [4.251, 5.379, 16.819], [1.324, 0.966, 12.413], [7.583, 8.795, 6.028], [6.082, 9.27, 6.493], [5.744, 7.325, 13.498], [6.51, 0.515, 10.377], [9.177, 7.738, 9.583], [2.229, 6.995, 5.543], [1.177, 9.848, 12.369], [9.071, 9.065, 6.684], [2.196, 9.582, 5.258], [7.054, 8.459, 16.238], [1.453, 8.596, 7.583], [3.56, 4.339, 5.64], [7.838, 7.697, 10.484], [3.37, 10.364, 7.469], [10.362, 8.316, 10.543], [4.518, 7.212, 8.366], [3.714, 2.834, 6.327], [4.838, 3.2, 13.022], [4.652, 7.927, 14.523], [7.806, 7.872, 17.55], [7.82, 8.887, 14.853], [8.181, 0.363, 10.462], [9.47, 1.404, 10.259], [4.349, 3.13, 10.661], [3.457, 1.497, 5.397], [0.532, 9.68, 22.305], [4.036, 1.906, 22.514], [5.445, 5.718, 13.591], [9.115, 6.975, 17.289], [2.934, 5.559, 19.343], [7.535, 0.434, 23.894], [2.353, 8.359, 20.602], [7.53, 9.68, 22.307], [5.763, 5.85, 20.736], [5.84, 3.068, 20.68], [5.63, 0.394, 20.063], [5.782, 6.841, 24.325], [7.265, 6.945, 20.247], [4.034, 0.432, 23.893], [7.768, 3.629, 19.708], [3.841, 9.838, 19.92], [2.549, 4.211, 17.54], [2.283, 8.271, 22.79], [9.283, 3.024, 22.81], [9.281, 4.398, 24.279], [2.284, 1.584, 24.329], [9.93, 5.16, 16.928], [5.783, 8.271, 22.79], [7.599, 10.261, 20.165], [0.28, 5.012, 20.306], [4.419, 4.49, 20.238], [5.444, 1.786, 18.482], [2.204, 7.248, 18.589], [0.743, 1.814, 19.912], [7.532, 5.69, 23.904], [4.032, 5.691, 23.904], [3.797, 8.439, 18.398], [9.282, 6.84, 24.325], [5.781, 9.645, 24.257], [9.754, 0.339, 20.094], [2.281, 4.398, 24.278], [5.784, 3.023, 22.81], [7.388, 10.374, 14.442], [9.6, 3.096, 20.604], [1.96, 3.281, 20.696], [0.532, 5.69, 23.903], [3.955, 0.498, 18.251], [4.031, 4.431, 22.325], [0.534, 0.434, 23.893], [7.956, 9.132, 18.561], [0.597, 4.173, 18.48], [5.705, 3.053, 16.547], [0.532, 4.432, 22.323], [5.782, 4.399, 24.278], [7.533, 4.433, 22.324], [1.987, 0.311, 20.268], [0.533, 1.909, 22.514], [9.286, 9.643, 24.258], [2.282, 6.84, 24.323], [6.014, 4.342, 18.684], [4.033, 7.154, 22.508], [0.532, 7.154, 22.506], [9.283, 8.27, 22.79], [2.241, 3.867, 15.654], [9.045, 8.371, 20.745], [2.285, 3.023, 22.81], [9.284, 1.583, 24.332], [7.532, 7.154, 22.507], [7.535, 1.908, 22.515], [6.748, 6.867, 18.281], [2.139, 10.329, 15.996], [0.396, 9.13, 20.223], [5.786, 1.583, 24.332], [2.284, 9.646, 24.258], [1.566, 6.08, 17.07], [0.962, 1.523, 17.94], [4.028, 9.679, 22.305], [1.404, 5.688, 10.126], [8.359, 4.241, 17.811], [0.563, 0.01, 16.86], [6.459, 1.508, 15.12], [9.952, 5.796, 14.946], [0.893, 9.116, 18.198], [10.419, 7.352, 13.929], [1.514, 7.724, 14.77], [0.371, 3.436, 14.144], [3.054, 5.908, 14.605], [8.808, 5.492, 20.193], [6.246, 0.671, 16.852], [2.268, 7.757, 11.421], [6.12, 4.889, 16.873], [10.001, 3.316, 15.775], [9.223, 3.17, 13.129], [6.082, 1.61, 9.257], [7.542, 1.706, 19.179], [4.338, 9.64, 16.226], [6.116, 8.544, 20.666], [5.228, 4.649, 11.741], [0.538, 6.903, 19.698], [1.07, 5.932, 12.868]]}, "run_times": ["melt and quench of 2 cells with the learned potential PET-MAD, 64 runs (167 atoms): 2,096 to 5,328 s each on 4 vCPUs (AMD EPYC, Intel Xeon).", "r²SCAN relaxation, 128 runs (167 atoms): 142 to 1,165 s each on 16 vCPUs (AMD EPYC, Intel Xeon).", "HSE06 single point, 4 runs (167 atoms): 651 to 1,505 s each on 16 vCPUs (AMD EPYC, Intel Xeon)."]}